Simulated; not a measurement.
{"formula": "MgCd2S3", "space_group": "Imm2", "property": "point defect", "of": {"defect": "S vacancy", "site": ["S", "4d", 0, 0.162, 0.2444]}, "method": {"name": "HSE06 supercell at one k-point, with the atoms held where r²SCAN left them after a search in PBEsol, and corrected for its size", "program": "VASP 6.6.1, with our DFT code for the band gap and the permittivities, and pydefect 0.10.1 for the correction", "known_error": "Seven anion vacancies' levels were 0.5 eV from measured ones on average."}, "notes": ["The remaining notes are on the crystal's structure and ground state.", "The gap in r²SCAN is typically 20 to 30% too narrow, by our tests."], "caution": "Some of these results are doubtful; see the notes after them.", "values": {"host_band_gap_eV": 2.78, "stable_charges": [2, 0], "transition_levels": [{"charges": "+2/0", "above_valence_band_eV": 1.61, "below_conduction_band_eV": 1.17}]}, "structure": {"cell": {"a": 4.107, "b": 12.308, "c": 5.796}, "sites": [["Mg", "2a", 0, 0, 0], ["Cd", "4d", 0, 0.3347, 0.0031], ["S", "2b", 0, 0.5, 0.2676], ["S", "4d", 0, 0.162, 0.2444]], "relaxed_in": "r²SCAN", "starting_structure": "a calculated one from the Alexandria database"}, "ground_state": {"method": "r²SCAN", "program": "our DFT code", "energy_above_hull_meV_per_atom": 12, "magnetic_order": "none"}, "notes_on_the_results": {"notes": ["Charges from +2 to −2 were calculated, in a supercell of 48 atoms whose images lie 10.1 Å apart. There, at one mean-value k-point, away from Γ, VASP relaxed 14 defect structures with PBEsol, and then, with r²SCAN, the best at each charge that the defect held. A relaxation stops, often at its first step in the second functional, once it is predicted to gain under 4 meV more in the first or 8 meV in the second, and that gain is counted. One that runs out of steps may have up to 50 meV left. The size correction (after Kumagai and Oba) uses a static permittivity of 7.9 to 8.0 by axis. Of two sites it is on the one that is lowest at a charge of +2, by 0.19 eV in PBEsol. Its other charges were started only there, and on another site its levels may differ.", "VASP then ran HSE06 on four of the defect's structures and on the perfect cell, with the atoms held. Those are the states that were stable in r²SCAN or might become so, and the hybrid hasn't tested any other charge. The valence-band top is the perfect cell's highest level, moved by r²SCAN's step from its k-point to the true top, and the gap of 2.8 eV is HSE06's by our DFT code.", "As the Fermi level rises through the gap, the defect's charge goes from +2 to 0. (+2/0) lies 1.61 eV above the valence-band top and 1.17 eV below the conduction-band bottom. It takes more than one electron at once (negative U), and there the charge +1 lies 0.42 eV higher. No negative state was found to be stable in the gap (though the crossing (0/−1) lies only 0.40 eV inside the conduction band).", "Counting from the valence-band top, the study from r²SCAN's energies, in the same gap, has (+2/0) at 1.46 eV.", "At a charge of +2, its nearest Mg (at first 2.45 Å away) moves about 0.6 Å outwards, and its 3 nearest Cd (at first 2.54 Å away) move about 0.6 Å outwards. At a charge of 0, its nearest Mg (at first 2.45 Å away) moves about 0.35 Å outwards, and its 3 nearest Cd (at first 2.54 Å away) move about 0.55 Å inwards.", "HSE06 often makes so wide a gap too narrow, by a few tenths of an eV or, in the widest, by over 2 eV, so levels may lie further from one edge or both than is given, and one just inside the true gap may be missed.", "Another form of this crystal is 5 meV per atom lower, so this one may be unstable to a distortion that this supercell can't hold."]}, "run_times": {"this_property": ["Our DFT code, r²SCAN single point (6 atoms, 64 k-points): 7 s on 4 vCPUs (AMD EPYC).", "Our DFT code, HSE06 single point (6 atoms, 72 k-points): 27 s on 16 vCPUs (AMD EPYC).", "Our DFT code, r²SCAN single point with band energies (6 atoms, 135 k-points, bands at 4 k-points): 7 s on 4 vCPUs (AMD EPYC).", "Our DFT code, r²SCAN DFPT Γ-point phonons, permittivity and Born charges with their ground state (6 atoms, 120 k-points, further k-points of its own for the field's response): 30 s on 16 vCPUs (AMD EPYC).", "pydefect, finite-size charge corrections, 18 runs: 2 to 3 s each on 4 vCPUs, summing to 37 s.", "Its runs, timed or not, include those on the perfect crystal, and the semilocal search for the defect's structures."]}}